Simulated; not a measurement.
{"formula": "Pr2PtO4", "space_group": "Cmce", "property": "electric field gradients and quadrupole couplings", "method": {"name": "r²SCAN", "program": "our DFT code", "known_error": "In our tests on 74 crystals, 83 quadrupole couplings of various elements lay typically 10% from the measured ones, and within 25% four times in five, though small ones can be far off."}, "notes": ["The gradients are for atoms at rest. Vzz is the tensor's principal value of largest size. A coupling is the size of eQVzz/h, for the isotope's tabulated quadrupole moment Q (Stone, IAEA, INDC(NDS)-0833, 2021). A site's number counts its element's sites in the structure's order.", "Spin–orbit coupling is left out, which can move the gradients at and beside Pt. In our tests it moved some heavy elements' by next to nothing, and Bi's in Bi₂Se₃ by over half.", "Any hyperfine field from the 4f moments of Pr is left out.", "The remaining notes are on the crystal's structure and ground state.", "Pr is calculated as trivalent, with its 4f electrons held in the core, so their moment and levels are left out. Its PAW file is pslibrary's, regenerated with an added f projector that was set by agreement with VASP.", "Pr's filled 4f level can really lie above the anions' bands, and narrow the gap greatly.", "With spin–orbit coupling a gap in r²SCAN is usually too narrow, so it needn't be nearer the real one than the gap without.", "The ground state's values with spin–orbit coupling are our DFT code's without it, plus the changes that VASP finds in r²SCAN, since our DFT code can't add it with our PAW files that hold 4f electrons in the core."], "caution": "The crystal's structure or ground state is in some doubt; see the notes after the results.", "structure": {"cell": {"a": 12.948, "b": 5.692, "c": 5.688}, "sites": [["Pr", "8d", 0.3445, 0, 0], ["Pt", "4a", 0, 0, 0], ["O", "8e", 0.25, 0.2413, 0.25], ["O", "8f", 0, 0.1901, 0.69]], "relaxed_in": "r²SCAN", "starting_structure": "a calculated one from the Alexandria database"}, "values": {"sites": {"Pr": {"Vzz_1e21_V_per_m2": null}, "Pt": {"Vzz_1e21_V_per_m2": null}, "O1": {"Vzz_1e21_V_per_m2": 1.19, "asymmetry": 0.06, "Vzz_axis": "along a", "isotope": "17O", "quadrupole_coupling_size_MHz": 0.735, "highest_NQR_line_MHz": 0.22}, "O2": {"Vzz_1e21_V_per_m2": 14.9, "asymmetry": 0.27, "Vzz_axis": "at 13° to its shortest bond (to Pt)", "isotope": "17O", "quadrupole_coupling_size_MHz": 9.21, "highest_NQR_line_MHz": 2.72}}}, "ground_state": {"method": "r²SCAN", "program": "our DFT code", "energy_above_hull_meV_per_atom": 11, "magnetic_order_without_4f_moments": "none"}, "notes_on_the_results": {"notes": ["In 10²¹ V/m², Vzz comes out as +9.85 (asymmetry 0.14) at Pr. That isn't given as a value, since the 4f electrons are frozen as a round shell, which leaves out their own gradient.", "In 10²¹ V/m², Vzz comes out as −13.6 (asymmetry 0.01) at Pt. That isn't given as a value, since it's what is left of large parts that cancel, on which our codes have disagreed.", "By Löwdin's projections, O1's p orbital along the axis of Vzz holds 1.66 electrons, and the two across it 1.66 each on average; O2's p orbital along the axis of Vzz holds 1.45 electrons, and the two across it 1.76 each on average. These counts move charge from anions to cations, so they compare only between sites with like neighbours, and to about 0.03 electron. In our tests such counts followed large changes of a gradient, but not always those of about 10%.", "The remaining notes are on the crystal's structure and ground state.", "The ground state's band edges weren't searched for again with spin–orbit coupling, so its gap with that may be too wide.", "In our tests on compounds of Rh, Ir, Pd, Pt or Au with oxygen or a halogen, so narrow a gap in r²SCAN was typically 45 to 65% narrower than HSE06's, which may itself be too wide."]}, "run_times": {"this_property": ["Our DFT code, r²SCAN single point with electric field gradients (14 atoms, 200 k-points): 14 s on 4 vCPUs (Intel Xeon).", "Our DFT code, r²SCAN single point (14 atoms, 200 k-points): 17 s on 4 vCPUs (Intel Xeon).", "Together these used 2.1 vCPU-minutes."]}}